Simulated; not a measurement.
{"formula": "Cr5B3", "space_group": "I4/mcm", "property": "relaxed structure and ground state", "method": {"name": "PBE", "program": "VASP 6.6.1", "in_general": "The crystal is relaxed with density functional theory in VASP, a plane-wave PAW code, using PBE, a GGA functional, with spin. DFT starts from a learned potential's guess (PET-MAD or PET-OMat) where that lies near the starting structure, and from the starting structure too where the guess goes far. A few collinear magnetic orders are tried wherever a moment survives, and the relaxation keeps the starting symmetry unless such an order lowers it. All this is at 0 K, for perfectly ordered crystals, without zero-point energy, spin–orbit coupling, a Hubbard U or long-range dispersion forces. VASP gives the energies, forces and stresses, and our own optimiser moves the atoms and the cell, with the stress corrected for the finite cutoff."}, "structure": {"cell": {"a": 5.435, "c": 9.949}, "sites": [["Cr", "4c", 0, 0, 0], ["Cr", "16l", 0.1712, 0.6712, 0.146], ["B", "4a", 0, 0, 0.25], ["B", "8h", 0.3822, 0.8822, 0]], "relaxed_in": "PBE", "starting_structure": "a calculated one from the Materials Project", "before_relaxation": {"space_group": "I4/mcm", "cell": {"a": 5.41, "c": 9.864}, "sites": [["Cr", "4c", 0, 0, 0], ["Cr", "16l", 0.1711, 0.6711, 0.146], ["B", "4a", 0, 0, 0.25], ["B", "8h", 0.3819, 0.8819, 0]]}}, "values": {"volume_Å3_per_atom": 9.18, "density_g_per_cm3": 6.61, "formation_energy_eV_per_atom": -0.421, "band_gap_eV": 0.0, "magnetic_order": "none"}, "notes_on_the_results": {"notes": ["Relaxed Cr₅B₃: space group I4/mcm, 16 atoms in the primitive cell, 9.18 Å³ per atom, 6.61 g/cm³", "Neighbours: Cr1 has 6 B (4 at 2.17 and 2 at 2.49 Å) and 8 Cr at 2.48 Å [CrB₆ octahedron, uneven bonds]. Cr2 has 5 B (2 at 2.16, 1 at 2.18 and 2 at 2.26 Å) and 11 Cr at 2.40 to 2.91 Å. B1 has 10 Cr (8 at 2.26 and 2 at 2.49 Å). B2 has 1 B at 1.81 Å and 8 Cr (4 at 2.16, 2 at 2.17 and 2 at 2.18 Å).", "Formation energy: −0.421 eV per atom, from antiferromagnetic bcc Cr (space group Im-3m) and α-rhombohedral B (space group R-3m).", "Magnetism: no moments. No lower state came from starting with parallel or opposed spins.", "Band gap (PBE): none, so it is a metal. The density of states at the Fermi level, averaged over about 0.1 eV, is 0.77 per eV per atom."]}, "run_times": {"this_calculation": ["The learned potential PET-OMat, first guess at the structure, which DFT may not use (16 atoms): 9 s on 4 vCPUs (AMD EPYC).", "VASP, PBE single point, 17 runs: from 38 s (16 atoms, 200 k-points, light settings) to 9.1 min (32 atoms, 100 k-points, spin-polarised, light settings) on 32 vCPUs, summing to 46 min.", "The learned potential PET-OMat, finite-difference Hessian to precondition DFT's relaxation, 2 runs (16 atoms): 7 to 10 s each on 4 vCPUs.", "VASP, PBE relaxation, 2 runs (16 atoms): 79 s (147 k-points, 3 steps) and 1.8 min (300 k-points, 2 steps) on 32 vCPUs (Intel Xeon).", "VASP, PBE single point with band energies (16 atoms, 288 k-points, bands at 90 k-points): 3.3 min on 32 vCPUs (AMD EPYC).", "Together these used 28 vCPU-hours."]}}